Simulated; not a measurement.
{"formula": "CsAcGeS4", "space_group": "P2_1/m", "property": "spin–orbit splittings at the band edges", "method": {"name": "r²SCAN with spin–orbit coupling", "program": "dft", "known_error": "In our tests on 11 semiconductors with no atom heavier than tellurium, r²SCAN's split-off energies were typically 5% under the measured ones (in Carrier and Wei, arXiv:cond-mat/0403409), while its gaps are usually too narrow, and its spin splittings have had only one test against measurement (Sakano et al., arXiv:1205.3005)."}, "notes": ["The bands, and so the gap, were made self-consistent with spin–orbit coupling, with no atom moved.", "The crystal has an inversion, which with time reversal keeps every level twofold, so no band's spins are split.", "Coordinates of k are in the reciprocal axes of the conventional cell.", "The remaining notes are on the crystal's structure and ground state.", "The gap in r²SCAN+rVV10 is typically 20 to 30% too narrow, by our tests."], "values": {"r²SCAN_gap_without_the_coupling_eV": 2.92, "r²SCAN_gap_with_the_coupling_eV": 2.91, "valence_top_at": "Γ", "conduction_bottom_at": "zone-boundary point k = (0.5, 0, 0)", "valence_spin_splitting_meV": 0, "valence_spin_splitting_coefficient_α_eV_Å": 0, "conduction_spin_splitting_meV": 0, "conduction_spin_splitting_coefficient_α_eV_Å": 0}, "structure": {"cell": {"a": 6.736, "b": 6.817, "c": 9.495, "beta": 108.73}, "sites": [["Cs", "2e", 0.2213, 0.25, 0.4331], ["Ac", "2e", 0.2642, 0.25, 0.9515], ["Ge", "2e", 0.6985, 0.25, 0.8153], ["S", "2e", 0.8862, 0.25, 0.0569], ["S", "2e", 0.8949, 0.25, 0.6717], ["S", "4f", 0.4858, 0.5055, 0.7807]], "relaxed_in": "r²SCAN+rVV10", "starting_structure": "a calculated one from the Alexandria database"}, "ground_state": {"method": "r²SCAN+rVV10", "program": "dft", "energy_above_hull_meV_per_atom": 0, "magnetic_order": "none"}, "notes_on_the_results": {"notes": ["Without the coupling, neither edge is a threefold level that lies clear of the other bands, so no split-off energy is given."]}, "run_times": {"this_property": ["r²SCAN single point, 2 runs (14 atoms): 22 s (24 k-points) and 64 s (96 k-points) on 4 vCPUs (Intel Xeon).", "r²SCAN single point with band energies, 2 runs (14 atoms, 24 k-points): 15 s (bands at 32 k-points) and 19 s (bands at 85 k-points) on 16 vCPUs (Intel Xeon).", "r²SCAN+SOC single point with band energies (14 atoms, 24 k-points, with a search for the band edges over many further k-points): 7.8 min on 16 vCPUs (Intel Xeon).", "Together these used 2.3 vCPU-hours."]}}